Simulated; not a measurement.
{"formula": "Y2I3", "space_group": "C2/m", "property": "band gap under pressure", "method": {"name": "r²SCAN+rVV10, from cells of slightly less and more volume with the shape and atoms relaxed, at 0 K", "program": "dft", "known_error": "In our tests of r²SCAN on nine mostly stiff crystals without moments, the gap's dE/d ln V was on average 1.0 eV from the measured one and its dE/dP 7 meV per GPa, though a soft crystal's error per GPa can be many times that."}, "notes": ["Its molecules, chains or layers are only weakly bound to one another, so the modulus, and any slope per GPa, is rough.", "The slopes leave out spin–orbit coupling, which can change them."], "caution": "Some of these results are doubtful; see the notes after them.", "values": {"gap_slope_with_pressure_meV_per_GPa": -26.8, "gap_slope_with_log_volume_eV": 0.41, "least_direct_gap_slope_with_log_volume_eV": 0.53, "hydrostatic_bulk_modulus_GPa": 15.2}, "structure": {"cell": {"a": 18.617, "b": 4.067, "c": 10.879, "beta": 109.92}, "sites": [["Y", "4i", 0.0805, 0, 0.4649], ["Y", "4i", 0.4212, 0, 0.252], ["I", "4i", 0.1438, 0, 0.964], ["I", "4i", 0.294, 0, 0.3678], ["I", "4i", 0.4179, 0, 0.7546]], "relaxed_in": "r²SCAN+rVV10", "starting_structure": "a calculated one from the Alexandria database"}, "ground_state": {"method": "r²SCAN+rVV10", "program": "dft", "energy_above_hull_meV_per_atom": 27, "band_gap_eV": 0.64, "band_gap_with_spin_orbit_eV": 0.63, "magnetic_order": "none"}, "notes_on_the_results": {"notes": ["With 2% less and more volume (steps of 0.02 in ln V), and the shape and atoms relaxed, the pressure changes by +0.33 and −0.28 GPa, which is a bulk modulus of 15.2 GPa. Each 1% of volume changes a by 0.47%, b by 0.13% and c by 0.39%, and the angles too.", "The r²SCAN+rVV10 gap changes by −8 meV when squeezed and by +9 meV when stretched, so dE/d ln V is 0.41 eV and dE/dP is −26.8 meV per GPa.", "The least direct gap changes by −12 meV when squeezed and by +9 meV when stretched, so its dE/d ln V is 0.53 eV and its dE/dP is −34.6 meV per GPa.", "A slope of under 1 eV in the volume is within the method's error, so even its sign is unsure.", "The remaining notes are on the crystal's structure and ground state.", "At its size, the gap in r²SCAN+rVV10 is typically 20 to 40% too narrow, by our tests, and can be under half the real one."]}, "run_times": {"this_property": ["r²SCAN+rVV10 relaxation in a fixed cell, 9 runs (10 atoms, 108 k-points): from 5 s (1 step) to 35 s (5 steps) on 16 vCPUs, summing to 3.2 min.", "r²SCAN+rVV10 single point with band energies, 3 runs (10 atoms, 60 k-points, bands at 40 k-points): 5 to 8 s each on 16 vCPUs, summing to 18 s.", "Together these used 56 vCPU-minutes."]}}